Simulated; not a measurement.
{"material": "amorphous Zn₄₈Sn₂₈Si₁₈In₆ oxide", "family": "amorphous oxide semiconductors", "design": {"base": "Zn", "second": "In", "second_percent": 6, "third": "Si", "third_percent": 18, "fourth": "Sn", "fourth_percent": 28}, "nominal_atomic_percent": {"In": 2.41, "O": 59.84, "Si": 7.23, "Sn": 11.24, "Zn": 19.28}, "method": "One cell of this glass, which learned potentials quenched from the melt and DFT then relaxed. One cell's values scatter about the glass's. Springs kept the hot anions from pairing. So fast a quench leaves more disorder than a real glass has, and the composition may really crystallise or unmix. VASP then calculated the cells in r²SCAN+rVV10 at one k-point, without spin. A cell counts as relaxed if no force is over 0.15 eV/Å. A learned potential proposes how the ions follow a strain or a field, and directions in which it slides are pinned. That can leave one cell's modulus a fifth too high. The moduli are Voigt's averages, an upper bound. Neighbours are counted within 1.32 times the cation's usual distance to its three nearest anions, and their means are over the cations. The mean bond length averages each kind of bond's median. The formation energy is from the elements' crystals and molecules, whose runs had their own cutoff and k-meshes, with no correction. The electrons' responses are plain r²SCAN's. The spectrum is of independent electrons on a finer mesh, with the empty bands raised by HSE06's shift. Tauc's line is fitted where α is 30,000 to 200,000 per cm, and no gap is given where it ends well below the cells' lowest transitions. The index is at 633 nm, from ε∞ in a finite field, with that spectrum's dispersion.", "check_against_measurements": {"summary": "Against measurements on dense films and bulk glasses of oxides and oxynitrides, this method's mean error, and its root-mean-square error in a change, were: density 1% low and 5% (45 cases); Young's modulus 18% low and 21% (29 cases); index 1% high and 3% (34 cases); dielectric constant κ 3% low and 37% (76 cases); Tauc gap 13% low and 23% (31 cases, and 1 with no value). Over amorphous materials of all sorts, they were 1% high and 2% for 50 bond lengths, and 1% high and 13% for 53 coordination numbers. No formation energy or thermal conductivity was compared.", "properties": {"density": {"bar": "met", "least_change_taken_as_resolved": "12%"}, "Young's modulus": {"bar": "missed, with an error in a change of 21% (23% among films), against a bar of 11% and 64% for predicting no change", "least_change_taken_as_resolved": "26%"}, "refractive index": {"bar": "missed, with an error in a change of 4.1% among films, against a bar of 3.5% and 19% for predicting no change", "least_change_taken_as_resolved": "7%"}, "dielectric constant κ": {"bar": "missed, with an error in a change of 37% (45% among films), against a bar of 15% and 90% for predicting no change", "least_change_taken_as_resolved": "57%"}, "mean bond length": {"bar": "missed, with an error in a change of 2.7% among films, against a bar of 2% and 22% for predicting no change", "least_change_taken_as_resolved": "4%"}, "mean coordination number": {"bar": "missed, with an error in a change of 13% (15% among films), against a bar of 10% and 69% for predicting no change", "least_change_taken_as_resolved": "17%"}}}, "atoms_in_the_cell": {"In": 2, "O": 58, "Si": 7, "Sn": 11, "Zn": 19}, "density_g_per_cm3": 5.318, "youngs_modulus_gpa": 88.169, "mean_coordination": 4.641, "mean_bond_length_angstrom": 1.974, "formation_energy_ev_per_atom": -1.919, "bulk_modulus_gpa": 85.902, "shear_modulus_gpa": 33.173, "failures": [], "structure_from_the_learned_potential": {"cubic_cell_side_angstrom": 10.721, "positions_angstrom": {"In": [[0.84, 1.78, 9.582], [2.789, 9.945, 2.326]], "O": [[5.958, 6.755, 4.694], [8.88, 9.084, 0.54], [4.445, 2.386, 0.276], [1.411, 8.315, 6.921], [8.017, 0.785, 4.715], [2.753, 9.649, 0.327], [0.581, 2.029, 4.282], [7.279, 5.436, 6.649], [3.754, 1.237, 2.596], [5.519, 7.843, 7.761], [9.51, 3.583, 1.88], [3.722, 8.439, 5.478], [0.516, 5.214, 3.47], [2.532, 6.598, 8.819], [6.584, 9.332, 5.655], [3.949, 3.409, 5.431], [1.411, 9.801, 3.92], [7.671, 8.555, 2.849], [8.399, 5.649, 3.586], [1.641, 4.699, 5.754], [10.376, 5.365, 7.691], [4.82, 5.211, 9.533], [10.229, 3.606, 9.796], [6.626, 3.374, 0.775], [6.566, 2.72, 3.375], [9.041, 2.206, 7.555], [1.28, 2.373, 7.548], [3.347, 6.127, 0.545], [10.382, 0.074, 5.983], [2.822, 0.97, 9.322], [10.644, 6.745, 5.338], [2.147, 4.278, 9.712], [2.302, 3.674, 2.261], [3.108, 0.547, 6.048], [5.334, 6.628, 2.155], [4.875, 2.81, 7.957], [10.214, 7.265, 9.361], [8.276, 1.597, 10.177], [5.45, 0.915, 4.821], [10.208, 0.331, 9.0], [2.424, 7.568, 2.808], [10.128, 7.69, 2.527], [7.44, 4.025, 9.129], [5.106, 10.37, 10.142], [9.554, 10.403, 2.488], [8.661, 8.206, 6.874], [0.972, 1.571, 0.94], [3.96, 5.724, 6.588], [9.839, 4.03, 5.517], [7.654, 10.661, 8.144], [4.777, 9.262, 2.838], [6.536, 8.012, 10.417], [8.536, 5.734, 0.498], [6.996, 3.021, 5.831], [3.404, 5.608, 4.002], [0.637, 5.781, 0.893], [3.485, 9.395, 8.364], [6.733, 0.265, 1.788]], "Si": [[6.782, 1.843, 4.742], [9.095, 8.885, 2.131], [0.246, 5.157, 5.096], [3.221, 5.486, 9.78], [8.783, 0.985, 8.692], [3.499, 10.257, 9.749], [3.224, 4.84, 5.434]], "Sn": [[0.387, 5.395, 9.61], [10.414, 7.386, 7.324], [3.435, 7.655, 7.355], [5.621, 3.347, 9.678], [6.842, 7.399, 6.341], [4.325, 7.469, 3.742], [9.735, 5.633, 2.13], [5.611, 1.91, 1.852], [2.279, 5.61, 2.168], [8.512, 3.633, 0.118], [10.611, 2.124, 6.188]], "Zn": [[8.557, 0.315, 0.85], [8.457, 7.486, 10.271], [0.809, 7.94, 3.938], [0.492, 2.788, 2.451], [3.205, 1.843, 7.548], [5.561, 4.121, 6.664], [10.521, 0.289, 3.956], [2.73, 2.25, 1.038], [8.649, 4.271, 7.624], [7.863, 4.463, 4.897], [6.995, 6.705, 2.991], [6.719, 10.035, 3.746], [3.589, 1.731, 4.505], [5.366, 6.608, 0.272], [8.356, 10.217, 6.283], [1.599, 10.053, 6.014], [6.222, 9.346, 8.89], [4.745, 10.122, 5.905], [5.828, 9.345, 1.046]]}}, "structure_relaxed_by_dft": {"cubic_cell_side_angstrom": 10.68, "positions_angstrom": {"In": [[0.818, 1.777, 9.541], [2.774, 9.879, 2.318]], "O": [[5.953, 6.716, 4.676], [8.845, 9.081, 0.524], [4.419, 2.386, 0.289], [1.417, 8.259, 6.88], [8.009, 0.83, 4.707], [2.754, 9.584, 0.325], [0.646, 2.023, 4.279], [7.273, 5.442, 6.642], [3.72, 1.204, 2.584], [5.486, 7.804, 7.749], [9.475, 3.565, 1.875], [3.717, 8.381, 5.449], [0.53, 5.203, 3.458], [2.497, 6.527, 8.769], [6.551, 9.308, 5.633], [3.898, 3.359, 5.438], [1.422, 9.753, 3.919], [7.647, 8.54, 2.848], [8.387, 5.635, 3.58], [1.626, 4.71, 5.758], [10.355, 5.348, 7.642], [4.818, 5.169, 9.474], [10.187, 3.607, 9.748], [6.603, 3.378, 0.79], [6.52, 2.767, 3.388], [9.003, 2.192, 7.523], [1.268, 2.379, 7.521], [3.339, 6.091, 0.526], [10.341, 0.063, 5.959], [2.798, 0.981, 9.299], [10.569, 6.732, 5.315], [2.152, 4.211, 9.676], [2.311, 3.634, 2.242], [3.09, 0.541, 6.035], [5.314, 6.531, 2.147], [4.878, 2.775, 7.923], [10.185, 7.245, 9.331], [8.236, 1.611, 10.132], [5.428, 0.911, 4.778], [10.16, 0.303, 8.97], [2.42, 7.531, 2.786], [10.096, 7.663, 2.503], [7.409, 4.026, 9.088], [5.091, 10.359, 10.084], [9.532, 10.383, 2.482], [8.622, 8.194, 6.858], [0.927, 1.526, 0.938], [3.966, 5.685, 6.572], [9.791, 4.002, 5.482], [7.605, 10.62, 8.11], [4.777, 9.207, 2.817], [6.506, 7.991, 10.382], [8.494, 5.725, 0.498], [6.946, 3.03, 5.844], [3.398, 5.56, 3.989], [0.645, 5.742, 0.879], [3.451, 9.36, 8.323], [6.71, 0.293, 1.788]], "Si": [[6.751, 1.862, 4.741], [9.068, 8.867, 2.114], [0.232, 5.143, 5.082], [3.22, 5.426, 9.731], [8.741, 0.978, 8.658], [3.479, 10.225, 9.709], [3.205, 4.802, 5.423]], "Sn": [[0.42, 5.38, 9.555], [10.368, 7.372, 7.302], [3.42, 7.62, 7.329], [5.612, 3.303, 9.645], [6.81, 7.386, 6.323], [4.321, 7.415, 3.721], [9.705, 5.611, 2.117], [5.577, 1.929, 1.873], [2.281, 5.569, 2.152], [8.475, 3.639, 0.116], [10.565, 2.116, 6.16]], "Zn": [[8.546, 0.352, 0.858], [8.426, 7.48, 10.219], [0.807, 7.9, 3.935], [0.491, 2.762, 2.443], [3.195, 1.862, 7.512], [5.542, 4.161, 6.687], [10.508, 0.289, 3.94], [2.698, 2.19, 1.016], [8.631, 4.252, 7.598], [7.81, 4.465, 4.887], [6.988, 6.69, 2.964], [6.65, 10.015, 3.72], [3.507, 1.716, 4.476], [5.37, 6.561, 0.263], [8.32, 10.194, 6.246], [1.591, 10.012, 6.012], [6.214, 9.327, 8.842], [4.711, 10.086, 5.863], [5.813, 9.338, 1.025]]}}, "run_times": ["melt and quench on the learned potential PET-MAD-S 1.6 (with VASP's single points, to correct its pressure), 6 runs (97 to 102 atoms): 3,155 to 16,313 s each on 16 vCPUs (AMD EPYC).", "r²SCAN+rVV10 relaxation in VASP, 6 runs (97 to 102 atoms): 769 to 2,217 s each on 16 vCPUs (AMD EPYC).", "r²SCAN response to a field in VASP, 4 runs (97 to 102 atoms): 2,170 to 3,700 s each on 16 vCPUs (AMD EPYC).", "r²SCAN+rVV10 force constants in VASP, 4 runs (97 to 102 atoms): 1,571 to 2,037 s each on 16 vCPUs (AMD EPYC, Intel Xeon).", "r²SCAN+rVV10 elastic constants in VASP, 6 runs (97 to 102 atoms): 2,311 to 4,630 s each on 16 vCPUs (AMD EPYC, Intel Xeon).", "HSE06 levels in VASP, 4 runs (97 to 102 atoms): 295 to 359 s each on 16 vCPUs (AMD EPYC).", "r²SCAN optical spectrum in VASP, 4 runs (97 to 102 atoms): 1,476 to 2,539 s each on 16 vCPUs (AMD EPYC)."]}